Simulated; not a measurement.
{"step": "O–H → H on another O, sought towards the channel's middle, in a cell of charge +1", "site": "one of the stack's own O atoms", "place": "1.1 Å into the amorphous Al₂O₃ from interface 1, β-Ga₂O₃(-201) under amorphous Al₂O₃", "stack": "amorphous Al₂O₃ on β-Ga₂O₃(-201)", "series": ["a proton's hop in amorphous Al₂O₃, towards the channel's middle, in a stack of amorphous Al₂O₃ on β-Ga₂O₃(-201), by its depth at interface 1, β-Ga₂O₃(-201) under amorphous Al₂O₃"], "model": "The clean cell has 270 atoms and is 10.6 × 10.6 Å in the plane. It repeats 14 Å of β-Ga₂O₃ and 11 Å of amorphous Al₂O₃, with no vacuum. The periodic stack has 14 Å of β-Ga₂O₃(-201), at its own lattice, and 11 Å of amorphous Al₂O₃, with two abrupt interfaces and no hydrogen. The glass was melted and quenched between the crystal's faces, with springs to keep the crystal whole, on the learned potential NEP89, and then annealed on the learned potential PET-MAD, while a restraint kept the layers from polarising along the normal. This one was chosen from 8 that r²SCAN relaxed, by their energies, gaps, built-in fields and odd coordinations. r²SCAN aged it by keeping whichever of 350 local disturbances lowered it, and relaxed its atoms and its period. It keeps a mean in-plane tension of 4 GPa, the interfaces' own included. It is one model of many possible local structures. The Al₂O₃ has partly ordered, following the crystal, with its O in five planes, so it is no true glass, though its band edges are taken as the glass's.", "method": "Plane-wave PAW DFT in our DFT code, with waves that fade out about a cutoff of 510 eV and end at 561, the one k-point (¼, ¼, ¼) and 0.01 eV of Gaussian smearing. A model of springs sketched routes for this step, with its possible partners and the sides from which they meet. A learned potential followed those, and proposed 3 routes. The meta-GGA r²SCAN took a single point at each one's top, and relaxed the ends of the lowest 1, with all atoms free in a fixed lattice. It ran a climbing-image nudged elastic band of five inner images on 1 of them. The screened hybrid HSE06 then relaxed that route's ends and band again. The values in the double range-separated hybrid HISS are single points on HSE06's structures. A charge's periodic images are removed by this study's own solution of Komsa and Pasquarello's model for layered dielectrics. A band edge is the bulk's in the same functional, lined up by the potential in its layer. Every functional's start, top and end were solved with a search for lower electronic states. This is one step at one site of one model, and another mechanism can be lower. The energies have no vibrations, tunnelling or temperature.", "known_errors": "Against 10 measured activation energies of H₂'s reaction with dangling bonds and of the H's loss, with zero-point terms, HSE06 was 0.35 eV off on average (16% of their size). That missed our marks, but beat predicting no change between like cases. The others' mean misses were: HISS 0.36 eV (17%), r²SCAN 0.39 eV (18%). At the Si and Ge of a channel, its barriers counted from H₂ in the gas were on average 0.33 eV too low (21%), and its energies to free an H atom 0.48 eV too high (18%). Some of the measured barriers count from H₂ dissolved in the oxide, which could move that first error by 0.1 eV (6%) either way. Those are all in Si, SiGe, SiC or SiO₂, and no other material's, passivant's or step's energy was checked. In 162 cases drawn at random, a wider search from another seed found a top over 0.1 eV lower in r²SCAN for 11, by up to 1.05 eV (65% of its barrier). In 124 cases, VASP's r²SCAN barrier on the same structures differed by 0.01 eV on average (0.9%).", "notes": ["In r²SCAN the start lies under 0.03 eV below the top, and so is hardly a minimum.", "In r²SCAN the end lies under 0.03 eV below the top, and so is hardly a minimum."], "conventions": "The reaction energy is the end's less the start's. Each is this route's own local minimum, with the reactants or the products side by side, and their lowest form can lie well under it. Atoms keep their numbers in the clean stack, but for added ones and the site's own H, which follow those, and z runs across the layers. Each near atom is given in one periodic image, so a bond may cross the cell's edge. An IAO charge is an atom's charge in our DFT code's intrinsic atomic orbitals. This thin cell's gap is wider than the bulk's, so it can hold a carrier on atoms that it would leave in a thick layer.", "bonds_in_HSE06": {"broken": ["O253–H271"], "formed": ["O144–H271"]}, "barrier_eV": {"HSE06": 0.03, "HISS": 0.06, "r²SCAN": 0.02}, "reverse_barrier_eV": {"HSE06": 0.04, "HISS": 0.05, "r²SCAN": 0.03}, "reaction_energy_eV": {"HSE06": 0.0, "HISS": 0.01, "r²SCAN": -0.02}, "agreement_of_the_functionals": {"spread_of_the_barrier": "0.04 eV, where HSE06's barrier is 0.03 eV", "all_give_the_reaction_energy_one_sign": false}, "paths": {"HSE06": {"distance_along_it_angstrom": [0.0, 0.09, 0.19, 0.27, 0.35, 0.44, 0.53], "uncorrected_energy_eV": [0.0, 0.0, 0.02, 0.03, 0.02, 0.0, 0.0], "lengths_angstrom": {"O144–H271": [1.44, 1.39, 1.29, 1.2, 1.13, 1.07, 1.04], "O253–H271": [1.04, 1.07, 1.13, 1.21, 1.29, 1.39, 1.45]}}, "r²SCAN": {"distance_along_it_angstrom": [0.0, 0.08, 0.15, 0.22, 0.25, 0.39, 0.47], "uncorrected_energy_eV": [0.0, 0.0, 0.01, 0.02, 0.02, -0.01, -0.01], "lengths_angstrom": {"O144–H271": [1.42, 1.36, 1.29, 1.22, 1.18, 1.08, 1.05], "O253–H271": [1.06, 1.09, 1.14, 1.21, 1.24, 1.39, 1.45]}}}, "hydrogen's_vibrations_in_r²SCAN": {"moving_atoms_with_all_others_held": ["H271"], "harmonic_modes_per_cm": {"start": [1304, 1386, 1936], "top": [608, 1426, 1473], "end": [1318, 1359, 2090]}, "note": "The top's unstable mode needs atoms that are held here, so it isn't among these, and the top's zero-point term keeps a mode too many.", "zero_point_energy_to_add_eV": {"barrier": {"H": -0.069, "D": -0.049}, "reverse_barrier": {"H": -0.078, "D": -0.055}, "reaction_energy": {"H": 0.009, "D": 0.006}}}, "electrons_in_HSE06": {"gap of β-Ga₂O₃, eV": 4.19, "start": {"iao_charges": {"H271": 0.37, "O144": -0.74, "O253": -0.75}}, "top": {"iao_charges": {"H271": 0.37, "O144": -0.7, "O253": -0.79}}, "end": {"iao_charges": {"H271": 0.37, "O144": -0.66, "O253": -0.84}}}, "ends_in_HSE06": {"start": [{"atom": "H271", "bonds_angstrom": {"O253": 1.044}}, {"atom": "O144", "bonds_angstrom": {"Ga56": 1.872, "Ga60": 1.881, "Ga46": 1.982}, "bond_angles_degrees": [109.9, 120.7, 123.2]}, {"atom": "O253", "bonds_angstrom": {"H271": 1.044, "Al161": 1.874, "Al153": 1.91, "Al181": 2.208}, "bond_angles_degrees": [91.5, 97.9, 100.0, 118.0, 118.8, 119.4]}], "end": [{"atom": "H271", "bonds_angstrom": {"O144": 1.041}}, {"atom": "O144", "bonds_angstrom": {"H271": 1.041, "Ga56": 1.924, "Ga60": 1.936, "Ga46": 2.071}, "bond_angles_degrees": [95.0, 99.5, 101.9, 110.6, 120.1, 122.5]}, {"atom": "O253", "bonds_angstrom": {"Al161": 1.828, "Al153": 1.86, "Al181": 2.053}, "bond_angles_degrees": [117.3, 119.1, 120.5]}]}, "near_atoms_in_HSE06_angstrom": {"start": {"H271": [-0.1, 0.12, 0.12], "O144": [0.53, -0.59, -0.97], "O253": [-0.55, 0.61, 0.92], "Al153": [-2.36, 0.15, 0.55], "Al161": [0.02, 2.37, 0.59], "Ga60": [2.33, -0.26, -0.54], "Ga46": [-0.46, 0.41, -2.37], "Ga56": [0.1, -2.37, -0.58], "Al181": [0.6, -0.6, 2.37], "O125": [0.0, 2.19, -1.2], "O121": [-2.2, 0.05, -1.22], "O240": [2.2, -0.37, 1.29], "O233": [-0.01, -2.27, 1.25], "O143": [2.76, 1.43, -1.07], "O211": [-1.13, -0.91, 3.03], "O106": [1.12, 0.96, -3.29], "O103": [-1.05, -1.17, -3.28], "O250": [1.36, 0.9, 3.25], "O221": [-1.12, 3.44, 1.37], "O201": [-3.47, 1.32, 1.28], "O137": [1.26, -3.53, -1.33]}, "top, those over 0.1 Å from the start": {"H271": [0.0, 0.0, 0.0]}, "end, those over 0.1 Å from the start": {"H271": [0.1, -0.12, -0.13]}}, "run_times": ["r²SCAN relaxation in our DFT code (270 atoms): 60 s on 16 vCPUs (AMD EPYC).", "r²SCAN single point with a search for lower states in our DFT code, 4 runs (270 to 271 atoms): 100 to 178 s each on 16 vCPUs (AMD EPYC, Intel Xeon).", "sketches of the reaction's routes from a model of springs: 3 s on 2 vCPUs (AMD EPYC).", "searches for saddles and their ends with a learned potential, and not DFT (271 atoms): 35 s on one shared H100.", "r²SCAN single point in our DFT code, 3 runs (271 atoms): 60 to 129 s each on 16 vCPUs (Intel Xeon).", "r²SCAN relaxation of a reaction's end in our DFT code, 2 runs (271 atoms): 87 to 122 s each on 16 vCPUs (Intel Xeon).", "r²SCAN elastic band in our DFT code (271 atoms): 462 s on 16 vCPUs (Intel Xeon).", "HSE06 relaxation in our DFT code (270 atoms): 278 s on 16 vCPUs (AMD EPYC).", "HSE06 single point with a search for lower states in our DFT code (270 atoms): 558 s on 32 vCPUs (AMD EPYC).", "HSE06 relaxation of a reaction's end in our DFT code, 2 runs (271 atoms): 13 to 14 s each on one H200.", "HSE06 elastic band in our DFT code (271 atoms): 53 s on one H200.", "HSE06 single point with a search for lower states in our DFT code, 3 runs (271 atoms): 33 to 34 s each on one H200.", "HISS single point with a search for lower states in our DFT code, 3 runs (271 atoms): 48 to 53 s each on one H200.", "HISS single point with a search for lower states in our DFT code (270 atoms): 734 s on 32 vCPUs (AMD EPYC).", "r²SCAN displacements of hydrogen in our DFT code, 3 runs (271 atoms): 211 to 301 s each on 16 vCPUs (Intel Xeon)."]}